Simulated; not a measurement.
{"formula": "LaRu4As12", "space_group": "Im-3", "property": "optical response and colour of a metal", "method": {"name": "r²SCAN", "program": "dft", "known_error": "In our tests on 21 metals, its reflectance near 633 nm missed the measured one by 4 percentage points in the median, but by 19 to 28 in copper, TiN and AuAl₂, and in an earlier test by 38 in VN."}, "notes": ["The spectrum is that of independent particles, without local fields or spin–orbit coupling. The free electrons' damping isn't calculated, but taken as 0.1 eV. The transitions between bands are smeared by 0.1 eV, and their lifetimes, which would smooth peaks and dips, are left out.", "A reflectance is a flat surface's at normal incidence, and the colour is that of its mirror reflection in daylight. They and ε are means over polarisations. The film is free-standing and has that mean ε, and the sunlight is AM1.5G. The sphere is far smaller than the wavelength, and a value for a range is a mean over photon energy.", "r²SCAN misplaces the f levels of La, so the transitions from or to them are unreliable.", "The lowest plasmon is taken as the first energy at which ε₁ rises through zero with an ε₂ under 2, or under 5 if that zero is sharp. The strongest peak of energy loss can lie far higher. Over 8 eV ε₁ often grazes zero, so the plasmon can be many eV wide, and another zero could have counted. Its energy hasn't been tested against measurement."], "values": {"unscreened_plasma_energy_of_free_electrons_eV": 1.62, "lowest_plasmon_eV": 18.23, "interband_onset_eV": null, "reflectance_percent": {"450 nm": 50, "550 nm": 48, "633 nm": 47, "650 nm": 47}, "permittivity_at_633_nm": {"ε1": 23, "ε2": 14}, "interband_ε2": {"0.5 eV": 17, "0.75 eV": 5.8, "1 eV": 6.4, "1.25 eV": 5.5, "1.5 eV": 4.0, "2 eV": 14, "3 eV": 22, "5 eV": 15}, "colour_CIELAB": {"L*": 75, "a*": -1, "b*": -2, "C*": 2}, "sunlight_absorbed_by_an_opaque_piece_percent": 55, "daylight_through_a_10_nm_film_percent": 21, "absorption_of_a_small_sphere_in_water_um2_per_um3": {"400 to 700 nm": 5.6, "700 to 1350 nm": 1.4}, "mean_interband_ε2_from_800_to_2500_nm": 6.4}, "structure": {"cell": {"a": 8.545}, "sites": [["La", "2a", 0, 0, 0], ["Ru", "8c", 0.25, 0.25, 0.25], ["As", "24g", 0, 0.15, 0.3502]], "relaxed_in": "r²SCAN", "starting_structure": "a calculated one from the Open Quantum Materials Database"}, "ground_state": {"method": "r²SCAN", "program": "dft", "energy_above_hull_meV_per_atom": 0, "magnetic_order": "none"}, "notes_on_the_results": {"notes": ["The mean ε₁ first rises through zero at 0.21 eV, but with an ε₂ of 42 that is too damped to count as a plasmon. The lowest zero that is sharp, or has little loss, is the plasmon at 18.23 eV.", "Up to 8 eV, the mean ε₂ of the transitions between bands has a local peak of 26 at 3.6 eV. It is already over 1 at 0.3 eV, the lowest energy that is looked at, so no onset is given. A clear window, in which it stays under 1 just above the plasmon, is looked for only where the plasmon lies under 5 eV.", "Between 0.5 and 5 eV, a small sphere of it in water absorbs with its most prominent peak at 0.58 eV, where its cross-section for each volume is 3.5 μm² per μm³ and ε is 4.5 + 12i. By 5 eV that cross-section has risen further, to 36. The sphere's plasmon needs ε₁ near −3.5 and a small ε₂."]}, "run_times": {"this_property": ["r²SCAN single point with independent-particle optics (17 atoms, 6×6×6 k-mesh, 123 empty bands): 32 min on 4 vCPUs (Intel Xeon)."]}}